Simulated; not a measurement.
{"formula": "Ti3Ir3Al2", "space_group": "R3m", "property": "Bader charges", "method": {"name": "r²SCAN, with Bader's analysis of the density", "program": "our DFT code", "known_error": "In our tests on over 100 crystals, our DFT code's and VASP's mean charges of an element differed by 0.01 e in the median, and by about 0.3 e at most, in perchlorates, where our DFT code's match a calculation with all the electrons."}, "notes": ["Sites are numbered by element in the order of the structure's list, and are given only where an element's atoms differ by 0.05 e or more.", "A Bader charge is not an oxidation state: in a salt it's usually smaller, and in an alloy it also counts how the atoms share the space.", "Our own script averages the atoms' charges, and gives any maximum of the density on a bond between two like atoms of a non-metal or metalloid to those atoms.", "The values leave out spin–orbit coupling.", "The remaining notes are on the crystal's structure and ground state.", "r²SCAN can choose the wrong magnetic order, or give one to a crystal that really has none."], "caution": "The crystal's structure or ground state is in some doubt; see the notes after the results.", "structure": {"cell": {"a": 4.342, "c": 21.417}, "sites": [["Ti", "3a", 0, 0, 0], ["Ti", "3a", 0, 0, 0.1258], ["Ti", "3a", 0, 0, 0.5021], ["Ir", "3a", 0, 0, 0.3756], ["Ir", "3a", 0, 0, 0.6262], ["Ir", "3a", 0, 0, 0.8762], ["Al", "3a", 0, 0, 0.2532], ["Al", "3a", 0, 0, 0.7477]], "relaxed_in": "r²SCAN", "starting_structure": "a calculated one from the Alexandria database"}, "values": {"mean_charges_e": {"Ti": 1.24, "Ir": -2.47, "Al": 1.84}, "charges_of_unlike_sites_e": {"Ti1": 1.51, "Ti2": 0.87, "Ti3": 1.34, "Ir1": -2.83, "Ir2": -1.95, "Ir3": -2.63, "Al1": 1.98, "Al2": 1.7}, "mean_basin_volumes_Å3": {"Ti": 10.0, "Ir": 24.8, "Al": 6.2}}, "ground_state": {"method": "r²SCAN", "program": "our DFT code", "energy_above_hull_meV_per_atom": 19, "magnetic_order": "antiferromagnetic"}, "notes_on_the_results": {"notes": ["The remaining notes are on the crystal's structure and ground state.", "Calculated moments can open a gap as narrow as this crystal's in one that is really a metal, as r²SCAN's do in TaSe₂, though a real gap may also be wider."]}, "run_times": {"this_property": ["Our DFT code, r²SCAN single point with Bader charges (16 atoms, 432 k-points, spin-polarised): 41 s on 16 vCPUs (AMD EPYC)."]}}